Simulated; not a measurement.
{"formula": "Ba4Te3Se", "space_group": "Pmmm", "property": "lattice thermal conductivity", "of": {"temperature_K": 600}, "method": {"name": "the phonons' Boltzmann equation with three-phonon, four-phonon and isotope scattering, and wave-like tunnelling between branches, on forces from r²SCAN+rVV10", "program": "The DFT code, phono3py 4.13 and FourPhonon 1.3, with our own scripts for the force constants", "known_error": "In our test of r²SCAN near 300 K on 44 crystals that are bonded in three dimensions, it lay typically 13% above single crystals' measured values and 50% above polycrystals', and one in ten was off by a factor of 2."}, "notes": ["Te and Se are ordered here on sites with like surroundings, over which a real sample may mix them at random. The conductivity is the ordered model's. Scattering by disorder is left out, so the disordered alloy's may be several times lower, above all where it mixes unlike masses.", "The conductivity is a mean over directions, for the perfect lattice as it is at 0 K, whether or not that survives to this temperature.", "The force constants were fitted to the forces in 140 randomly displaced supercells, with Born charges found by perturbation theory with r²SCAN.", "The strongest bonds set the cubic forces' share, which says little of a loosely held atom.", "The carriers' medians are weighted by the heat that each mode carries, and that of the free path needn't be the product of the other two. These medians follow whichever modes still carry the heat, so more scattering can raise them.", "Branches are counted from the lowest at each wavevector.", "The phonons' mesh has 1,155 wavevectors, and a listed mode's share of the heat is that of all its equivalent wavevectors together. The modes nearest Γ also stand for the longer waves that the mesh misses, so their shares, and those of the lowest frequencies, depend on the mesh. The four-phonon rates are sampled at random, so the lifetime and share of a mode that is scattered mostly that way can be far off.", "Tunnelling between branches is in the conductivity, and is left out of the shares of the heat and of the medians.", "An element's sites are numbered in the order in which the structure lists them.", "Wavevectors q are in the reciprocal axes of the conventional cell.", "The values leave out spin–orbit coupling.", "The remaining notes are on the crystal's structure and ground state.", "The gap in r²SCAN+rVV10 is typically 20 to 30% too narrow, by our tests.", "With spin–orbit coupling a gap in r²SCAN+rVV10 is usually too narrow, so it needn't be nearer the real one than the gap without."], "structure": {"cell": {"a": 4.881, "b": 6.93, "c": 9.795}, "sites": [["Ba", "1a", 0, 0, 0], ["Ba", "1c", 0, 0, 0.5], ["Ba", "2t", 0.5, 0.5, 0.2628], ["Te", "1e", 0, 0.5, 0], ["Te", "2s", 0.5, 0, 0.2519], ["Se", "1g", 0, 0.5, 0.5]], "relaxed_in": "r²SCAN+rVV10", "starting_structure": "a calculated one from the Open Quantum Materials Database"}, "values": {"conductivity_W_per_m_K": 2.0, "conductivity_by_axis_W_per_m_K": {"a": 2.0, "b": 2.1, "c": 2.0}, "isotopically_pure_conductivity_W_per_m_K": 2.0, "conductivity_in_100_nm_grains_W_per_m_K": 1.6, "conductivity_by_axis_within_one_100_nm_grain_W_per_m_K": {"a": 1.6, "b": 1.7, "c": 1.6}, "frequency_below_which_heat_is_carried_in_100_nm_grains_cm-1": {"50%": 47, "90%": 82}, "percent_of_heat_by_the_lowest_three_branches_in_100_nm_grains": 49, "lattice_thermal_diffusivity_mm2_per_s": 2.0, "isochoric_heat_capacity_MJ_per_m3_K": 1.0, "heat_carriers": {"median_free_path_nm": 13, "median_speed_km_per_s": 1.6, "median_lifetime_ps": 6.8, "percent_of_heat_capacity_that_carries_half_the_heat": 4.3}, "frequency_below_which_heat_is_carried_cm-1": {"50%": 41, "90%": 78}, "percent_of_heat_by_frequency_cm-1": {"0 to 10": 7, "10 to 20": 14, "20 to 30": 13, "30 to 40": 15, "40 to 50": 15, "50 to 60": 12, "60 to 70": 9, "70 to 80": 7, "80 to 90": 3, "90 to 100": 2, "over 100": 4}, "percent_of_heat_by_branch": {"1": 30, "2": 16, "3": 13, "4": 9, "5": 6, "6": 4, "7 to 24": 23}, "modes_that_carry_the_most_heat": [{"branch": 1, "at": "q = (1/15, 1/11, 1/7)", "equivalent_wavevectors": 8, "frequency_cm-1": 13, "speed_km_per_s": 1.6, "lifetime_ps": 140, "percent_of_heat": 2.2}, {"branch": 1, "at": "q = (1/15, 0, 0)", "equivalent_wavevectors": 2, "frequency_cm-1": 7, "speed_km_per_s": 1.6, "lifetime_ps": 360, "percent_of_heat": 1.9}, {"branch": 2, "at": "q = (0, 1/11, 0)", "equivalent_wavevectors": 2, "frequency_cm-1": 7, "speed_km_per_s": 1.5, "lifetime_ps": 380, "percent_of_heat": 1.9}, {"branch": 2, "at": "q = (1/15, 0, 1/7)", "equivalent_wavevectors": 4, "frequency_cm-1": 10, "speed_km_per_s": 1.5, "lifetime_ps": 180, "percent_of_heat": 1.7}, {"branch": 1, "at": "q = (0, 0, 1/7)", "equivalent_wavevectors": 2, "frequency_cm-1": 8, "speed_km_per_s": 1.6, "lifetime_ps": 290, "percent_of_heat": 1.7}, {"branch": 1, "at": "q = (0, 1/11, 0)", "equivalent_wavevectors": 2, "frequency_cm-1": 7, "speed_km_per_s": 1.5, "lifetime_ps": 320, "percent_of_heat": 1.6}, {"branch": 1, "at": "q = (1/15, 0, 1/7)", "equivalent_wavevectors": 4, "frequency_cm-1": 10, "speed_km_per_s": 1.5, "lifetime_ps": 170, "percent_of_heat": 1.5}, {"branch": 1, "at": "q = (1/15, 2/11, 1/7)", "equivalent_wavevectors": 8, "frequency_cm-1": 17, "speed_km_per_s": 1.5, "lifetime_ps": 78, "percent_of_heat": 1.0}], "heat_capacity_weighted_anharmonic_linewidth_percent_of_frequency": 3.5, "that_linewidth_without_four_phonon_scattering_percent": 1.6, "cubic_forces_at_classical_thermal_displacements_percent_of_harmonic": 29, "four_phonon_percent_of_heat_carrying_phonons_scattering": 23, "tunnelling_percent_of_conductivity": 10}, "ground_state": {"method": "r²SCAN+rVV10", "program": "dft", "energy_above_hull_meV_per_atom": 17, "magnetic_order": "none"}, "notes_on_the_results": {"notes": ["The conductivity would be 47% higher without four-phonon scattering, and 1% lower in the relaxation-time approximation. The rise without four-phonon scattering is more than those collisions' share suggests, partly since it rests on modes with little other scattering, which are sampled coarsely.", "Our own correction for the longest sound waves, which phono3py's mesh samples poorly, gives 6% of the conductivity.", "The grains' walls are taken to scatter every phonon. The conductivity in grains includes 0.21 W/(m K) of tunnelling, which was calculated again with the walls' scattering added to the modes' widths. The values by axis within one grain include tunnelling.", "Tunnelling isn't calculated again for the mean values without four-phonon scattering and with one isotope of each element, but is held at 0.21 W/(m K).", "By the fitted force constants, the lowest optical mode at Γ is 43 cm⁻¹, moving the atoms mostly along a, with 52% of its kinetic energy on Ba (30% on Ba3 and 14% on Ba1) and 43% on Te (25% on Te2 and 18% on Te1); and the lowest mode of the waves that double the cell, at q = (0, 0, 1/2), is 26 cm⁻¹, moving the atoms mostly along b, with 51% of its kinetic energy on Ba (27% on Ba1 and 23% on Ba3) and 49% on Te (25% on Te1 and 24% on Te2). Under 40 cm⁻¹ the fit can be off by tens of cm⁻¹, and can hide a weak instability. A mode can be low because its atoms are heavy, so these shares needn't show which atom is held most loosely.", "A separate calculation of its harmonic spectrum, by frozen waves, found no imaginary mode at its own wavevectors."]}, "run_times": {"this_property": ["Drawing of randomly displaced supercells: 1 s on 4 vCPUs (AMD EPYC).", "r²SCAN+rVV10 single point, 138 runs: from 6 s (24 atoms, 2×2×2 k-mesh) to 35 s (40 atoms, 2×2×2 k-mesh) on 16 vCPUs, summing to 30 min.", "r²SCAN+rVV10 single point, 6 runs (32 atoms, 4 k-points): 17 to 23 s each on 4 vCPUs (AMD EPYC), summing to 1.9 min.", "r²SCAN DFPT permittivity and Born charges with their ground state (8 atoms, 48 k-points, further k-points of its own for the field's response): 36 s on 16 vCPUs (AMD EPYC).", "phono3py and FourPhonon, phonon Boltzmann transport with three-phonon scattering and randomly sampled four-phonon processes, after a fit of force constants to given forces (8 atoms, 1,155 three-phonon q-points): 2.6 min on 16 vCPUs (Intel Xeon).", "Together these used 9.0 vCPU-hours."]}}